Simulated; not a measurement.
{"formula": "Ag2Al2TeSe3", "space_group": "C2", "property": "point defect", "of": {"defect": "Si on Al's site"}, "method": {"name": "HSE06 supercell at one k-point, with the atoms held where r²SCAN+rVV10 left them after a search in PBEsol, and corrected for its size", "program": "VASP 6.6.1, with our DFT code for the band gap and the permittivities, and pydefect 0.10.1 for the correction"}, "notes": ["Charges from +1 to −1 were calculated, in a supercell of 48 atoms whose images lie 11.1 Å apart. There, at one mean-value k-point, away from Γ, VASP relaxed twelve defect structures with PBEsol, and then, with r²SCAN+rVV10, the best at each charge that the defect held. A relaxation stops, often at its first step in the second functional, once it is predicted to gain under 4 meV more in the first or 8 meV in the second, and that gain is counted. One that runs out of steps may have up to 50 meV left. The size correction (after Kumagai and Oba) uses a static permittivity of 8.4 to 8.9 by axis.", "Only the nearest neighbours are listed, so longer bonds may be left out.", "The remaining notes are on the crystal's structure and ground state.", "r²SCAN+rVV10 puts Cu's and Ag's filled d levels too high, so such a compound's gap is typically 0.6 to 1.1 eV too narrow, and can close."], "values": {"host_band_gap_eV": 2.19, "stable_charges": [1, -1], "transition_levels": [{"charges": "+1/-1", "above_valence_band_eV": 1.95, "below_conduction_band_eV": 0.24}]}, "structure": {"cell": {"a": 12.573, "b": 6.013, "c": 6.137, "beta": 117.71}, "sites": [["Ag", "4c", 0.133, 0, 0.873], ["Al", "4c", 0.129, 0.5251, 0.3892], ["Te", "2a", 0, 0.2886, 0], ["Se", "2b", 0, 0.7369, 0.5], ["Se", "4c", 0.2495, 0.2697, 0.7107]], "relaxed_in": "r²SCAN+rVV10", "starting_structure": "a calculated one from the Open Quantum Materials Database"}, "ground_state": {"method": "r²SCAN+rVV10", "program": "our DFT code", "energy_above_hull_meV_per_atom": 29, "magnetic_order": "none"}, "notes_on_the_results": {"notes": ["VASP then ran HSE06 on three of the defect's structures and on the perfect cell, with the atoms held. Those are the states that were stable in r²SCAN or might become so, and the hybrid hasn't tested any other charge. The valence-band top is the perfect cell's highest level, moved by r²SCAN's step from its k-point to the true top, and the gap of 2.2 eV is HSE06's by our DFT code. These values leave out spin–orbit coupling, which narrows the ground state's gap by 0.06 eV.", "As the Fermi level rises through the gap, the defect's charge goes from +1 to −1. (+1/−1) lies 1.95 eV above the valence-band top and 0.24 eV below the conduction-band bottom. It takes more than one electron at once (negative U), and there the charge 0 lies 0.11 eV higher.", "Counting from the valence-band top, the study from r²SCAN+rVV10's energies, in the same gap, has (+1/−1) at 1.84 eV.", "At a charge of +1, it has 3 Se at 2.31 Å and 1 Te at 2.52 Å, where Al had 3 Se at 2.40 Å and 1 Te at 2.60 Å. At a charge of −1, it has 2 Se at 2.45 to 2.48 Å, 1 Te at 2.69 Å and 2 Ag at 2.81 to 2.99 Å, where Al had 3 Se at 2.40 Å and 1 Te at 2.60 Å (of which 1 Se is now 3.98 Å away), and lies 1.8 Å off the site."], "on_the_method": {"known_error": "Twenty donors' levels were 0.13 eV from measured ones on average, but the eight deeper than 0.1 eV were 0.3 off and the worst 1.2."}}, "run_times": {"this_property": ["Our DFT code, r²SCAN single point, 2 runs (8 atoms): 8 s (50 k-points) and 30 s (200 k-points) on 4 vCPUs.", "Our DFT code, r²SCAN single point with band energies, 2 runs (8 atoms, 50 k-points): 9 s (bands at 5 k-points) and 18 s (bands at 106 k-points) on 4 vCPUs (AMD EPYC).", "Our DFT code, HSE06 single point with band energies (8 atoms, 50 k-points, bands at 3 k-points): 92 s on 16 vCPUs (AMD EPYC).", "Our DFT code, r²SCAN single point with band energies (8 atoms, 5×5×5 k-mesh, bands at 4 k-points): 18 s on 4 vCPUs (AMD EPYC).", "Our DFT code, r²SCAN DFPT Γ-point phonons, permittivity and Born charges with their ground state (8 atoms, 75 k-points, 7×7×7 k-mesh for the density and further k-points of its own for the field's response): 78 s on 16 vCPUs (AMD EPYC).", "pydefect, finite-size charge corrections, 17 runs: 2 to 4 s each on 4 vCPUs (AMD EPYC), summing to 53 s.", "Its runs, timed or not, include those on the perfect crystal, and the semilocal search for the defect's structures."]}}